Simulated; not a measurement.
{"formula": "CaYIrO6", "space_group": "P-31c", "property": "magnetic ground state among collinear orders", "method": {"name": "r²SCAN", "program": "The DFT code, and the DFT code for spin–orbit coupling, in r²SCAN's locally collinear form", "known_error": "On oxides and halides that come out as metals without a U in our tests, it told rightly whether a magnet has a net moment or is an antiferromagnet in 25 of 44, and gave moments to 32 of 38 that have no magnetic order. Its competing phases and elements may have used any of our builds. Put on one zero, their energies agreed within 0.13 meV per atom in nine of ten, but about one magnetic run in fifty ended in another state."}, "notes": ["The moments are spins alone, and a site's is that within a sphere whose radius is about 0.4 of its atom's shortest bond. That holds only a third to three quarters of a 4d or 5d ion's spin.", "The values with spin–orbit coupling rest on a further run, with no atom moved and the spins started along c. All the others leave it out.", "The polarisation is averaged over about 0.1 eV.", "Without a U, r²SCAN can turn an insulating oxide or halide with moments into a metal.", "The magnetic orders were compared without spin–orbit coupling, which is strong on Ir, and can change which is lowest.", "r²SCAN can give a metal moments that are too large, or that the real one lacks, and can choose the wrong order."], "caution": "Some of these results are doubtful; see the notes after them.", "structure": {"cell": {"a": 5.511, "c": 9.372}, "sites": [["Ca", "2b", 0, 0, 0], ["Y", "2c", "1/3", "2/3", 0.25], ["Ir", "2d", "2/3", "1/3", 0.25], ["O", "12i", 0.0471, 0.383, 0.636]], "relaxed_in": "r²SCAN", "starting_structure": "a calculated one from the Alexandria database"}, "values": {"magnetic_order": "ferromagnetic", "kind_of_order_is_decided_in_this_method": true, "net_moment_μB_per_formula_unit": 2.0, "magnetisation_T": 0.19, "site_moments_μB": {"Ir": 0.78, "O": 0.12}, "spin_polarisation_at_fermi_level_percent": 100, "whole_band_gap_of_the_insulating_spin_eV": 0.86, "with_spin_orbit": {"sizes_of_spin_moments_μB": {"Ir": 0.7}, "net_spin_moment_μB_per_formula_unit": 1.78}, "without_it_on_the_same_k_points": {"sizes_of_spin_moments_μB": {"Ir": 0.79}, "net_spin_moment_μB_per_formula_unit": 2.0}, "list_of_orders": [{"order": "parallel spins", "energy_meV_per_magnetic_atom": 0}, {"order": "spins opposed in none of the Ir–Ir pairs at 5.51 Å and half at 5.66 Å", "energy_meV_per_magnetic_atom": 15.4}, {"order": "spins opposed in 2/3 of the Ir–Ir pairs at 5.51 Å and 1/3 at 5.66 Å", "energy_meV_per_magnetic_atom": 15.5}, {"order": "spins opposed in 2/3 of the Ir–Ir pairs at 5.51 Å and half at 5.66 Å", "energy_meV_per_magnetic_atom": 25}]}, "ground_state": {"method": "r²SCAN", "program": "The DFT code, and the DFT code for spin–orbit coupling, in r²SCAN's locally collinear form", "energy_above_hull_meV_per_atom": 119}, "notes_on_the_results": {"notes": ["By their coarse meshes of k-points, the list's energies can be several meV off.", "This is the lowest state found from nine collinear starts. The list's distances and energies, per Ir, are from rougher runs with fewer k-points, on the structure relaxed from parallel spins. With the full k-points, and relaxed only where that promised a gain, the best other state lies 15.1 meV per Ir higher. The list leaves out further states, from +26 up.", "The Ir ions lie on a symmetry axis and, by a rough count from the net moment, may have their d level partly filled. Uniform strains that split it led to no clearly lower state, but no run started from a Jahn–Teller distortion that alternates from ion to ion. So r²SCAN could have missed a gap that needs such a distortion, or an order of the orbitals or charges.", "It is a half-metal, with its gap in the minority spin.", "With spin–orbit coupling, Ir's spin density can point many ways within each atom, and r²SCAN has no unique form for that. The run with it takes the locally collinear form, which follows the spin's direction at each point. The gap and Ir's spin can depend strongly on that choice, and on the code. The projected form, which is the DFT code's default and takes only the spin along one axis, tends to give narrower gaps, and the multicollinear form wider ones. None is known to be the most accurate.", "The integral of the spin density's size, whatever its direction, is 1.90 μB per formula unit with the coupling and 2.08 without it."]}}